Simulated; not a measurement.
{"formula": "LaTa3O9", "space_group": "Pnma", "property": "point defect", "of": {"defect": "Cl on O's site", "site": ["O", "4c", 0.4364, 0.25, 0.5204]}, "method": {"name": "r²SCAN supercell at one k-point, searched from several starting structures in PBEsol, relaxed in VASP, given its energies by single points in our DFT code, corrected for its size, and set against HSE06's band edges", "program": "VASP 6.6.1 for the supercells' structures, with our DFT code for their energies, our DFT code for the band edges and the permittivity, and pydefect 0.10.1 for the correction", "known_error": "Twenty donors' levels were 0.15 eV from measured ones on average, but the seven deeper than 0.1 eV were 0.4 off and the worst 1.4; formation energies were 0.5 eV off for Schottky and Frenkel pairs, nearly all in halides, and a like calculation of neutral oxygen vacancies was 0.8 eV off. All those tests but the oxygen vacancies' had VASP's energies for the supercells, and not our DFT code's. The cells weren't relaxed again in our DFT code, which would usually change the energies only slightly."}, "notes": ["Only the nearest neighbours are listed, so longer bonds may be left out. In such a compound of Ta, HSE06's gap may be too wide as well as too narrow, and the levels' depths err with it. The edges' error also passes into the formation energies of charged states, and of those with a shallow or localised carrier.", "The remaining notes are on the crystal's structure and ground state.", "In a wide-gap oxide of Ti, V, Nb, Ta, Mo or W, the gap in r²SCAN is typically 0 to 15% below the measured edge of absorption, by our tests."], "caution": "Some of these results are doubtful; see the notes after them.", "values": {"host_band_gap_eV": 4.29, "stable_charges": [1, -1], "further_charges_may_be_stable": true, "transition_levels": [{"charges": "+1/-1", "above_valence_band_eV": 3.83, "below_conduction_band_eV": 0.47}], "formation_energy_with_fermi_level_at_valence_band_top_eV": {"+1": -1.27, "-1": 6.39}, "formation_energy_with_fermi_level_in_mid_gap_eV": 0.88, "growth_for_these_energies": {"favours_the_defect": "most", "chemical_potentials_from_elements_at_0_K_eV": {"Cl": -2.54, "O": -4.37}, "in_equilibrium_with": ["solid LaTa₇O₁₉ from the Materials Project", "solid Ta₄O₅ (structure by analogy)", "solid La₂Ta₂O₇Cl₂ (structure by analogy)"]}}, "structure": {"cell": {"a": 6.589, "b": 7.685, "c": 12.528}, "sites": [["La", "4c", 0.0486, 0.25, 0.5231], ["Ta", "4a", 0, 0, 0], ["Ta", "8d", 0.2188, 0.0022, 0.2836], ["O", "4c", 0.1918, 0.25, 0.3186], ["O", "4c", 0.2938, 0.25, 0.7959], ["O", "4c", 0.4364, 0.25, 0.5204], ["O", "8d", 0.0271, 0.0327, 0.1565], ["O", "8d", 0.0899, 0.017, 0.6657], ["O", "8d", 0.2165, 0.5278, 0.4568]], "relaxed_in": "r²SCAN", "starting_structure": "a measured one from the Crystallography Open Database"}, "ground_state": {"method": "r²SCAN", "program": "our DFT code", "energy_above_hull_meV_per_atom": 0, "magnetic_order": "none"}, "notes_on_the_results": {"notes": ["Charges from +1 to −1 were calculated, in a supercell of 104 atoms whose images lie 10.1 Å apart. There, at one mean-value k-point, away from Γ, VASP relaxed twelve defect structures with PBEsol, and then, with r²SCAN, the best at each charge that the defect held. A relaxation stops, often at its first step in the second functional, once it is predicted to gain under 4 meV more in the first or 8 meV in the second, and that gain is counted. One that runs out of steps may have up to 50 meV left. The size correction (after Kumagai and Oba) uses a static permittivity taken as 30 to over 200 by axis. In our DFT code's perturbation theory with r²SCAN a polar vibration is too near zero in frequency to fix the permittivity, and that vibration is taken as real and very soft. Of three sites it is on the one that is lowest at a charge of +1, by 0.04 and 0.21 eV in PBEsol. Its other charges were started only there, and on another site its levels may differ. Of the six sites that O has, only three were calculated.", "Aligned by the mean electrostatic potential, HSE06's valence-band top lies 0.69 eV below r²SCAN's, and its conduction-band bottom 0.33 eV above r²SCAN's, whose gap is 3.28 eV with the supercell's settings. These values leave out spin–orbit coupling, which narrows the ground state's gap by 0.03 eV. Unless it is said below, a deep level stays put while those edges move, so its depth changes by that edge's shift.", "The formation energies and levels are from single points in our DFT code with r²SCAN, at the same k-point, on the structures that VASP relaxed: the perfect cell's and the defect's at charges of +1, 0 and −1, and also as the trapped electron distorts it. The elements' energies are our DFT code's too, as the chemical potentials are. The structures, the spins, the orbitals that decide which states count and the relaxation that follows a capture are VASP's. So are r²SCAN's own gap and band edges above.", "The level (+1/−1) takes more than one electron at once, but there the charge 0 lies 0.08 eV higher with its electron self-trapped (and its self-interaction taken out), so near that a negative U isn't shown.", "At a charge of +1, it has 2 Ta at 2.43 Å, 7 O at 2.67 to 2.92 Å and 1 La at 2.75 Å, where O had 2 Ta at 1.98 Å, 1 La at 2.56 Å and 6 O at 2.70 to 2.87 Å, and lies 0.5 Å off the site. At a charge of −1, it has 2 Ta at 2.48 to 2.53 Å, 7 O at 2.71 to 2.98 Å and 1 La at 2.78 Å, where O had 2 Ta at 1.98 Å, 1 La at 2.56 Å and 6 O at 2.70 to 2.87 Å, and lies 0.4 Å off the site, and one O atom has moved 0.7 Å off its site.", "The following capture's numbers are only for information, and aren't settled, since one of its two states is never stable. At a charge of 0 the defect can capture a hole from the valence-band top, which frees 3.91 eV. The atoms then move, by 4.5 amu^½ Å in mass-weighted distance, and give 1.28 eV to phonons, so the emission peaks at 2.63 eV. Of that relaxation, 0.29 eV is the correction for the cell's size, mostly for the ions' polarisation beyond it. The motion and its forces are only those within the cell. By the forces that set off that motion, the phonons' mean energy is 52 meV, and so the Huang–Rhys factor is 25. That makes the band 0.61 eV wide at half its height in the cold, and 0.70 eV at 300 K. The two states' parabolas cross 1.3 eV up, which is the classical barrier to capture without light. Any error in HSE06's gap passes into these energies. This capture is at the level (+1/0), 3.91 eV above the valence-band top and 0.39 eV below the conduction-band bottom. That isn't among the levels above, since the state at a charge of 0 misses being stable by 0.08 eV where it comes nearest. In that state the electron traps itself. It is shared by two Ta, which close from 3.62 to 3.27 Å and hold 34% and 30% of its orbital.", "With the Fermi level at the valence-band top, the formation energy is 2.64 eV at a charge of 0. By these runs that charge is never stable.", "Cl₂ and O₂ are taken as no richer than at 1000 K and 1 bar, and all else is at 0 K. With the Fermi level less than 1.27 eV above the valence-band top its energy is below zero, so it would form until it had pushed the Fermi level back. The supercell's shape and volume were held, and the strain around this Cl reaches its images, so the formation energies may be too high or too low.", "Another form of this crystal is 4 meV per atom lower, so this one may be unstable to a distortion that this supercell can't hold."]}, "run_times": {"this_property": ["Our DFT code, r²SCAN single point (52 atoms, 18 k-points): 13 s on 16 vCPUs (AMD EPYC).", "Our DFT code, r²SCAN single point, 5 runs (104 atoms, 1 k-point): from 35 s to 95 s (both of those: charged cell) on 4 vCPUs (Intel Xeon), summing to 5.0 min.", "Our DFT code, HSE06 single point (52 atoms, 8 k-points): 3.9 min on 16 vCPUs (AMD EPYC).", "Our DFT code, r²SCAN single point with band energies (52 atoms, 32 k-points, bands at 4 k-points): 14 s on 16 vCPUs (AMD EPYC).", "Our DFT code, r²SCAN single point with band energies (52 atoms, 32 k-points, bands at 12 k-points): 3.4 min on 4 vCPUs (Intel Xeon).", "Our DFT code, r²SCAN DFPT Γ-point phonons, permittivity and Born charges with their ground state (52 atoms, 18 k-points, further k-points of its own for the field's response): 5.3 min on 16 vCPUs (AMD EPYC).", "Our DFT code, r²SCAN DFPT Γ-point phonons with their ground state (52 atoms, 72 k-points): 11 min on 16 vCPUs (AMD EPYC).", "pydefect, finite-size charge corrections, 15 runs: 3 to 5 s each on 4 vCPUs (AMD EPYC), summing to 56 s.", "Its runs, timed or not, include those on the perfect crystal, and any on an element, but not those behind its hull of competing phases."]}}